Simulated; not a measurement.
{"formula": "BiO(IO3)", "space_group": "Pca2_1", "property": "point defect", "of": {"defect": "Zr on Bi's site"}, "method": {"name": "r²SCAN+rVV10 supercell at one k-point, searched from several starting structures in PBEsol, corrected for its size, and set against HSE06's band edges", "program": "VASP 6.6.1, with our DFT code for the band edges and the permittivity, and pydefect 0.10.1 for the correction"}, "notes": ["Charges from +1 to −1 were calculated, in a supercell of 96 atoms whose images lie 11.4 Å apart. There, at one mean-value k-point, away from Γ, VASP relaxed twelve defect structures with PBEsol, and then, with r²SCAN+rVV10, the best at each charge that the defect held. A relaxation stops, often at its first step in the second functional, once it is predicted to gain under 4 meV more in the first or 8 meV in the second, and that gain is counted. One that runs out of steps may have up to 50 meV left. The size correction (after Kumagai and Oba) uses a static permittivity of 17 to 41 by axis.", "Where Zr has a partly filled d or f shell, its levels are less sure, since r²SCAN misplaces such a shell.", "Only the nearest neighbours are listed, so longer bonds may be left out. In such a compound of Bi, HSE06's gap may be too wide as well as too narrow, and the levels' depths err with it. The edges' error also passes into the formation energies of charged states, and of those with a shallow or localised carrier.", "The remaining notes are on the crystal's structure and ground state.", "Without spin–orbit coupling, a wide gap in r²SCAN+rVV10 of an oxide of Bi is typically within about 10% of the measured edge of absorption.", "With spin–orbit coupling a gap in r²SCAN+rVV10 is usually too narrow, so it needn't be nearer the real one than the gap without."], "structure": {"cell": {"a": 5.621, "b": 11.016, "c": 5.702}, "sites": [["Bi", "4a", 0.016, 0.1102, 0], ["I", "4a", 0.0021, 0.368, 0.4776], ["O", "4a", 0.1177, 0.2189, 0.3859], ["O", "4a", 0.1531, 0.7017, 0.227], ["O", "4a", 0.2398, 0.001, 0.7359], ["O", "4a", 0.2418, 0.4315, 0.1342]], "relaxed_in": "r²SCAN+rVV10", "starting_structure": "a measured one from the Crystallography Open Database"}, "values": {"host_band_gap_eV": 3.54, "stable_charges": [1, -1], "transition_levels": [{"charges": "+1/-1", "above_valence_band_eV": 2.32, "below_conduction_band_eV": 1.22}], "formation_energy_with_fermi_level_at_valence_band_top_eV": {"+1": -0.2, "0": 2.54, "-1": 4.44}, "formation_energy_with_fermi_level_in_mid_gap_eV": 1.58, "growth_for_these_energies": {"chemical_potentials_from_elements_at_0_K_eV": {"Zr": -10.84, "Bi": -2.97}, "in_equilibrium_with": ["I₂ gas at 1000 K and 1 bar", "solid Bi₄O₇ from the Materials Project", "solid ZrO₂ from the Materials Project"]}, "capture_of_a_carrier": {"charge_before": -1, "captures": "hole", "zero_phonon_line_eV": 1.9, "relaxation_energy_eV": 0.8, "mean_phonon_energy_meV": 47, "huang_rhys_factor": 16.8, "classical_barrier_to_nonradiative_capture_eV": 0.38, "emission_peak_if_radiative_eV": 1.11, "emission_width_at_300_K_eV": 0.54}}, "ground_state": {"method": "r²SCAN+rVV10", "program": "our DFT code", "energy_above_hull_meV_per_atom": 0, "magnetic_order": "none"}, "notes_on_the_results": {"notes": ["Aligned by the mean electrostatic potential, HSE06's valence-band top lies 0.53 eV below r²SCAN+rVV10's, and its conduction-band bottom 0.27 eV above r²SCAN+rVV10's, whose gap is 2.74 eV with the supercell's settings. These values leave out spin–orbit coupling, which narrows the ground state's gap by 0.23 eV. Unless it is said below, a deep level stays put while those edges move, so its depth changes by that edge's shift.", "The level (+1/−1) takes more than one electron at once (negative U), and there the charge 0 lies 0.42 eV higher.", "At a charge of +1, it has 7 O at 2.08 to 2.55 Å, where Bi had 7 O at 2.27 to 2.76 Å. At a charge of −1, it has 7 O at 1.95 to 2.44 Å, where Bi had 7 O at 2.27 to 2.76 Å, and one O atom has moved 1.4 Å towards the defect's site.", "By these energies the crystal can't form from I₂ and O₂ at 1000 K and 1 bar (−1.06 eV for I and −1.10 eV for O), so the growth that needs the least of those gases is taken, whether or not it is the best.", "At a charge of −1 the defect can capture a hole from the valence-band top, which frees 1.90 eV. The atoms then move, by 4.3 amu^½ Å in mass-weighted distance, and give 0.80 eV to phonons, so the emission peaks at 1.11 eV. Of that relaxation, 0.22 eV is the correction for the cell's size, mostly for the ions' polarisation beyond it. The motion and its forces are only those within the cell. By the forces that set off that motion, the phonons' mean energy is 47 meV, and so the Huang–Rhys factor is 17. That makes the band 0.46 eV wide at half its height in the cold, and 0.54 eV at 300 K. The two states' parabolas cross 0.38 eV up, which is the classical barrier to capture without light. Any error in HSE06's gap passes into these energies. This capture is at the level (0/−1), 1.90 eV above the valence-band top and 1.64 eV below the conduction-band bottom. That isn't among the levels above, since the state at a charge of 0 misses being stable by 0.42 eV where it comes nearest. In that state, with one unpaired electron and 45% of the atoms' spin on one I, it has 7 O at 1.98 to 2.42 Å, where Bi had 7 O at 2.27 to 2.76 Å, and one O atom has moved 1.1 Å towards the defect's site. Stiff modes rule the phonons' mean energy, so the Huang–Rhys factor is a lower bound. The hole is taken from its band's edge, though by this method it first traps itself in this crystal, by 0.35 eV, which would lower the zero-phonon line by as much. In our tests in GaN, this method's emission peaks were 0.15 to 0.9 eV too low.", "With the Fermi level less than 0.20 eV above the valence-band top its energy is below zero, so it would form until it had pushed the Fermi level back."], "on_the_method": {"known_error": "Twenty donors' levels were 0.15 eV from measured ones on average, but the seven deeper than 0.1 eV were 0.4 off and the worst 1.4; formation energies were 0.5 eV off for Schottky and Frenkel pairs, nearly all in halides, and a like calculation of neutral oxygen vacancies was 0.8 eV off."}}, "run_times": {"this_property": ["Our DFT code, r²SCAN single point (24 atoms, 24 k-points): 15 s on 4 vCPUs (AMD EPYC).", "Our DFT code, r²SCAN single point (24 atoms, 120 k-points): 10 s on 16 vCPUs (AMD EPYC).", "Our DFT code, r²SCAN single point with band energies, 3 runs (24 atoms, 24 k-points): from 13 s (bands at 48 k-points) to 21 s (bands at 61 k-points) on 16 vCPUs, summing to 54 s.", "Our DFT code, HSE06 single point with band energies (24 atoms, 24 k-points, bands at 4 k-points): 2.8 min on 16 vCPUs (AMD EPYC).", "Our DFT code, r²SCAN single point with band energies (24 atoms, 75 k-points, bands at 4 k-points): 31 s on 4 vCPUs (AMD EPYC).", "Our DFT code, r²SCAN DFPT Γ-point phonons, permittivity and Born charges with their ground state (24 atoms, 24 k-points, further k-points of its own for the field's response): 1.8 min on 16 vCPUs (AMD EPYC).", "Our DFT code, r²SCAN DFPT Γ-point phonons with their ground state (24 atoms, 100 k-points): 3.3 min on 16 vCPUs (AMD EPYC).", "pydefect, finite-size charge corrections, 12 runs: 2 s each on 4 vCPUs (Intel Xeon), summing to 24 s.", "Its runs, timed or not, include those on the perfect crystal, and any on an element, but not those behind its hull of competing phases."]}}